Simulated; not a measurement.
{"formula": "Au8Si", "space_group": "I4/mmm", "property": "orbital make-up of the electronic states", "method": {"name": "r²SCAN, with Löwdin's projections of the states", "program": "our DFT code", "known_error": "In our tests on 61 crystals, our DFT code and VASP agreed within 0.05 eV on a centre and 1 point on a share nine times in ten, but another choice of orbitals often changes a share by 10 to 60% of itself, and typically moves a centre by 0.1 eV, or by 0.3 for an early metal's d and 0.7 for a metal's p."}, "notes": ["Our DFT code projects the states on free atoms' orbitals, made orthogonal by Löwdin's method, and our own script averages over energy, so counts and shares are approximate.", "A shell's centre is the mean energy of the middle 80% of its filled states, over all its element's atoms, and its marks are the means around their 10% and 90% points. Its count includes its share of the bonds, so a formally empty shell has one too.", "Energies are from the Fermi level, and states are counted down to −12 eV, or −17 for Si 3p. A shell may have gaps between its marks, so its centre is a mean and needn't be a level. Weight in a distant band can pull a mark far out, and the centre too.", "Densities of states are of both spins, and are converged to about 5%, except beside narrow peaks and in dips. Those at the Fermi level are averaged over about 0.1 eV, so beside a steep edge they take in its tail.", "These states are calculated without spin–orbit coupling, which would split Au 5d."], "caution": "Some of these results are doubtful; see the notes after them.", "structure": {"cell": {"a": 8.753, "c": 4.059}, "sites": [["Au", "8h", 0.3373, 0.3373, 0], ["Au", "8i", 0.3304, 0, 0], ["Si", "2a", 0, 0, 0]], "relaxed_in": "r²SCAN", "starting_structure": "a calculated one from the Alexandria database"}, "values": {"filled_shells": {"Au 5d": {"electrons_per_atom": 9.7, "centre_eV": -4.49, "lower_mark_eV": -6.6, "upper_mark_eV": -2.5}, "Si 3p": {"electrons_per_atom": 2.9, "centre_eV": -4.36, "lower_mark_eV": -7.6, "upper_mark_eV": -0.5}}, "states_at_the_fermi_level_per_eV_per_atom": 0.33, "mean_states_per_eV_per_atom_in_ranges_from_the_fermi_level": {"−1.5 to 0 eV": 0.31, "−0.3 to 0 eV": 0.33, "0 to 0.3 eV": 0.32, "0 to 1.5 eV": 0.29}, "shares_at_the_fermi_level_percent": {"Au 5d": 29, "Si 3p": 20, "the rest": 51}, "states_at_the_fermi_level_per_eV_per_atom_of_its_element": {"Au 5d": 0.1, "Si 3p": 0.6}}, "ground_state": {"method": "r²SCAN", "program": "our DFT code", "energy_above_hull_meV_per_atom": 116, "magnetic_order": "none"}, "notes_on_the_results": {"notes": ["Within 1.5 eV of the Fermi level the density of states, per eV and atom and averaged over about 0.1 eV, is highest (0.40) at −0.80 eV. Within 1.5 eV of the Fermi level it is lowest (0.18) at −1.05 eV.", "The rest of the states lies in shells that aren't named, such as most elements' outer s, or in no orbital, as between the atoms. At the Fermi level it is so large that the named shells are a poor description. Most metals' empty p shells aren't projected on, so their neighbours' counts and shares take in part of that weight."]}, "run_times": {"this_property": ["Our DFT code, r²SCAN single point with density of states (9 atoms, 10×10×10 k-mesh, 18×18×18 k-mesh for the density of states): 19 s on 16 vCPUs (AMD EPYC)."]}}